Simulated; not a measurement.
{"formula": "B2AsP", "space_group": "I-42d", "property": "quasiparticle band gap", "method": {"name": "G₀W₀ from r²SCAN, without phonons or spin–orbit coupling, but for the values that name the coupling", "program": "dft", "known_error": "In our tests on 44 semiconductors without heavy atoms, none an oxide, G₀W₀ from r²SCAN missed the measured band gap by 0.15 eV on average, and was more often too wide."}, "notes": ["For the gap with spin–orbit coupling, each band edge is moved as the coupling moves it in r²SCAN.", "The DFT code gives the quasiparticle levels, and our own scripts extrapolate them in plane waves and k-points and interpolate them onto a denser mesh of k-points.", "Coordinates of k are in the reciprocal axes of the conventional cell."], "structure": {"cell": {"a": 4.659, "c": 9.305}, "sites": [["B", "8d", 0.2684, 0.25, 0.125], ["As", "4a", 0, 0, 0], ["P", "4b", 0, 0, 0.5]], "relaxed_in": "r²SCAN", "starting_structure": "a calculated one from the Alexandria database"}, "values": {"band_gap_eV": 2.04, "gap_type": "indirect", "valence_top_at": "Γ", "conduction_bottom_at": "near k = (0, 0, 0.39)", "least_direct_gap_eV": 2.23, "least_direct_gap_at": "near k = (0.02, 0, 0.1)", "numerical_error_eV": 0.06, "quasiparticle_weight_at_valence_top": 0.8, "quasiparticle_weight_at_conduction_bottom": 0.81, "gap_between_the_same_states_in_r²SCAN_eV": 1.36, "gap_between_the_same_states_with_bare_exchange_eV": 6.8, "band_gap_with_spin_orbit_eV": 2.01, "least_direct_gap_with_spin_orbit_eV": 2.21}, "ground_state": {"method": "r²SCAN", "program": "dft", "energy_above_hull_meV_per_atom": 17, "band_gap_eV": 1.36, "magnetic_order": "none"}, "notes_on_the_results": {"notes": ["At their nearest, the two edges' k-points lie 0.26 Å⁻¹ apart.", "On 128 k-points, with the screening and the empty bands cut off at 100 eV, G₀W₀'s gap is an unconverged 1.87 eV. Extrapolating the mesh, from 64 and 128 points, changes that by 0.00 eV. Extrapolating the basis, by runs with harder PAW files and cutoffs of up to 400 eV on a coarser mesh, and by a remainder that is fitted to higher cutoffs in small cells, changes it by +0.18 eV. An edge lies between the mesh's points, where the correction is interpolated. The numerical error is about ±0.06 eV, mostly from the basis."]}, "run_times": {"this_property": ["G₀W₀@r²SCAN quasiparticle energies with their ground state, 5 runs (8 atoms): from 4 s (2×2×2 k-mesh, 255 bands, 100 eV screening cutoff) to 32 s (128 k-points, 255 bands, 100 eV screening cutoff) on 4 vCPUs (AMD EPYC), summing to 76 s.", "G₀W₀@r²SCAN quasiparticle energies with their ground state (8 atoms, 2×2×2 k-mesh, 1,861 bands, 400 eV screening cutoff): 41 s on 16 vCPUs (Intel Xeon).", "r²SCAN single point with band energies, 2 runs (8 atoms, 5×5×5 k-mesh): 4 s (bands at 18 k-points) and 5 s (bands at 3 k-points) on 4 vCPUs.", "r²SCAN+SOC single point with band energies (8 atoms, 5×5×5 k-mesh, with a search for the band edges over many further k-points): 32 s on 4 vCPUs (Intel Xeon Platinum 8124M).", "Together these used 19 vCPU-minutes."]}}